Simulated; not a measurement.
{"material": "amorphous SiO₂/largely crystalline HfO₂ with an oxide layer of 50% P and 50% Yb, at 3.6×10¹⁴ cations/cm²", "family": "thinner and thicker dipole layers between amorphous silica and largely crystalline hafnia", "design": {"dopant": "P", "codopant": "Yb", "share": 50, "cations": 4}, "added_cations_1e14_per_cm2": {"P": 1.81, "Yb": 1.81}, "method": "Learned potentials made this structure. NEP89 quenched the two films, and PET-MAD relaxed them, and then, with every mass set to 25 u, melted the middle of the stack at 5000 K, held it at 3200 K for 4.5 ps, cooled it to 1400 K in 9 ps and then to 100 K, and relaxed it. r²SCAN in VASP at 420 eV (PAW, Γ point, dipole correction) then relaxed it for up to 12 steps, towards 0.12 eV/Å. Atoms tagged 0 stayed where the potentials put them, and those tagged 2 moved as one body. A threshold shift is the vacuum step of a blank, which is the same stack with a layer of HfO₂, less this stack's. The learned potential is poor for open 4f shells, so it melted Lu in place of Yb, and only the DFT relaxation tells the two apart. There Yb is trivalent, with its 4f electrons held in the core, so their levels are left out of the gap. In trials with P alone, at eight cations a cell, no chain of bonds joined the silica to the hafnia in 3 of 16 cells. The shift of such a cell is that of two separate faces with the oxide between them, and not of a bonded gate stack. Our DFT code has no PAW file of Eu, Gd or Yb with 4f in the core, so VASP calculated these cells. The undoped ones are our DFT code's. The blank's layer has as many cations as this one. What HSE06 adds to the blank is taken from a blank with eight. No cell was tested for whether bonds still join the silica to the hafnia.", "check_against_measurements": "At this dose the method failed its check. With La, Al and Y, mean shifts from the blank were 0.165 V off, where predicting no shift gives 0.166, though the three came out in the measured order. From the stack with no layer, which wasn't the check's zero, they were 0.05 V off. The measured values were interpolated or scaled from other doses, and the other elements and quantities are unchecked at this one. No measured shift was compared for P. No measured shift was compared for Yb.", "limits": "There is no silicon channel, gate metal or fixed charge, and the layer was put at the interface by hand. The potentials have no explicit long-range electrostatics. PET-MAD's energies favour large dipoles more than r²SCAN's do, so it probably exaggerates differences between layers. The slab's free faces can set its gap. The melt's height is fixed by an assumed volume for each oxide, which the added thickness mostly repeats.", "note": "This is one small glass. Its step scatters from glass to glass by 0.6 to 1.2 V, depending on the layer, so only the mean of many is a prediction. A state's shares are of its weight inside VASP's PAW spheres, and another division would give other shares.", "zero_of_the_shifts": "The blank only adds HfO₂ to HfO₂, which should shift nothing, yet its vacuum step lies 0.21 ± 0.05 V from that of the stack with no layer, for an unknown cause. So the zero of these shifts is unsure by about that much, and those from the blank were mostly more negative than the measured ones. This layer's mean shift is negative from the blank and positive from the stack with no layer, so the calculation doesn't show which way it moves a threshold.", "threshold_shift_of_all_cells_V": {"mean": -0.205, "standard_error": 0.078, "cells": 126, "mean_from_the_stack_with_no_layer": 0.014}, "r2SCAN": {"vacuum_step_hafnia_less_silica_eV": -0.834, "slab_gap_eV": 4.401, "highest_filled_state_shares": {"O": 0.95, "Si": 0.0, "Hf": 0.05, "Yb": 0.0, "P": 0.0}, "lowest_empty_state_shares": {"O": 0.14, "Si": 0.01, "Hf": 0.82, "Yb": 0.03, "P": 0.0}, "threshold_shift_V": -0.508, "largest_force_left_eV_per_angstrom": 0.098, "dopants": {"P": {"effective_coordination_number": 3.97, "oxygen_bond_angstrom": 1.53, "share_of_its_oxygens_on_Si": 0.12, "share_of_its_oxygens_on_Hf": 0.75}, "Yb": {"effective_coordination_number": 4.84, "oxygen_bond_angstrom": 2.162, "share_of_its_oxygens_on_Si": 0.4, "share_of_its_oxygens_on_Hf": 0.6}}, "Si_O_Si_bridges": 42, "oxygens_on_one_Si": 12, "O_O_bonds": 0}, "structure_from_the_learned_potentials": {"cell_angstrom": [10.5, 10.5, 28.0], "elements": "O O O O O Si Si O Si Si Si O Si Si O O O Si O Si Si O O Si Si Si O O O O O Si O O O O O O O O Si O O O Si O O O O O O O O Si O O O Si Si O Si Si Si O Si O Si O O O O O Hf O O O Hf O Hf O O O O O O O Hf O O O Hf Hf O O O O Hf O O O O O O Hf Hf O Hf O Hf O O Hf O O Hf Hf O O Hf O Hf O Hf O Hf O Hf O O Hf O Hf O O Hf O O O O O O O Hf Hf O Yb O O O O Yb P O O O P", "tags": "101011000000111100101101001100010011001110100001010111001011010010110110211222221212112212212221212111111112222111222112211211122212121221211211111111111111", "positions_angstrom": [[9.537, 7.525, 10.588], [6.463, 9.793, 5.213], [8.323, 5.752, 12.244], [7.145, 3.904, 5.594], [6.698, 3.739, 11.686], [9.365, 0.749, 8.958], [5.062, 9.721, 6.051], [4.737, 3.018, 6.137], [2.286, 0.317, 6.131], [1.471, 7.931, 7.4], [6.609, 5.971, 8.486], [3.157, 4.156, 7.867], [2.67, 4.761, 12.066], [8.626, 7.305, 11.91], [1.213, 8.032, 9.052], [5.782, 2.096, 13.507], [5.326, 6.929, 8.112], [5.747, 4.28, 6.329], [4.17, 4.213, 12.503], [3.699, 2.698, 7.327], [0.216, 8.632, 10.196], [4.67, 2.052, 11.177], [3.79, 0.089, 5.495], [5.331, 3.074, 12.257], [8.681, 3.822, 6.162], [6.807, 9.943, 8.48], [10.048, 9.939, 9.559], [4.712, 5.644, 16.594], [4.597, 8.189, 5.942], [6.177, 4.528, 7.88], [0.676, 4.201, 8.506], [3.706, 1.608, 9.897], [8.748, 3.639, 7.782], [8.982, 10.395, 5.274], [2.198, 6.142, 12.708], [6.816, 5.816, 10.071], [1.889, 9.407, 6.842], [8.011, 6.479, 7.766], [9.865, 2.101, 9.68], [7.729, 0.732, 8.922], [2.16, 4.016, 9.169], [4.516, 2.015, 8.546], [8.085, 0.555, 14.04], [9.978, 0.842, 7.49], [9.97, 1.032, 5.874], [5.452, 10.163, 7.59], [8.366, 7.775, 5.451], [6.906, 6.638, 15.359], [2.732, 6.909, 7.148], [0.792, 9.032, 11.691], [0.962, 0.732, 5.267], [6.385, 7.363, 17.742], [2.349, 2.523, 9.81], [6.25, 6.052, 16.743], [9.45, 2.54, 5.515], [2.49, 1.681, 7.004], [7.145, 7.961, 11.926], [7.912, 9.303, 5.792], [7.025, 9.487, 11.414], [6.404, 9.33, 9.92], [9.066, 6.73, 6.506], [7.683, 4.844, 11.05], [4.341, 6.862, 6.802], [4.889, 5.607, 5.897], [6.471, 0.625, 13.897], [9.337, 5.275, 5.824], [9.733, 3.588, 9.05], [3.356, 0.114, 10.309], [0.046, 7.358, 6.836], [2.52, 4.961, 10.441], [8.993, 4.372, 10.248], [7.828, 9.237, 7.426], [9.589, 9.483, 21.247], [3.234, 8.536, 16.781], [2.183, 4.343, 16.601], [0.202, 0.733, 20.967], [6.92, 7.733, 22.338], [5.769, 2.483, 22.777], [4.329, 2.481, 21.258], [2.961, 9.474, 22.72], [1.532, 9.371, 18.618], [0.517, 5.983, 22.783], [10.156, 4.031, 17.324], [5.769, 5.986, 22.777], [4.992, 3.071, 16.728], [9.294, 2.465, 19.206], [6.921, 4.234, 22.343], [2.96, 5.978, 22.731], [7.197, 9.722, 17.95], [0.202, 4.231, 20.97], [9.586, 2.483, 21.25], [2.924, 7.728, 18.694], [2.924, 0.731, 20.772], [5.449, 4.231, 20.961], [2.96, 2.474, 22.736], [6.014, 10.291, 12.442], [9.588, 5.983, 21.246], [7.138, 4.863, 17.395], [0.517, 2.48, 22.787], [9.41, 9.476, 19.171], [1.189, 7.253, 15.243], [4.677, 0.758, 17.598], [9.367, 7.951, 16.769], [8.498, 0.679, 18.529], [8.782, 7.118, 15.059], [3.181, 8.83, 13.358], [9.732, 10.362, 13.149], [5.45, 7.729, 20.952], [4.332, 5.979, 21.257], [2.927, 7.719, 20.771], [8.208, 2.487, 22.715], [0.706, 5.628, 16.485], [9.747, 1.007, 17.04], [3.89, 5.962, 19.068], [1.669, 7.728, 22.356], [1.667, 4.228, 22.363], [8.177, 4.233, 20.758], [9.373, 7.935, 13.244], [1.548, 7.922, 13.348], [8.177, 0.737, 20.758], [6.918, 0.734, 22.34], [2.023, 2.311, 18.389], [2.75, 0.444, 18.569], [8.208, 9.484, 22.708], [3.739, 4.379, 17.795], [1.882, 0.437, 16.639], [1.221, 8.987, 16.514], [2.924, 4.221, 20.779], [0.518, 9.481, 22.784], [4.334, 9.479, 21.249], [2.662, 1.489, 13.307], [1.669, 0.729, 22.358], [0.218, 1.537, 12.729], [0.205, 7.734, 20.962], [8.586, 4.249, 18.572], [5.769, 9.483, 22.77], [8.209, 5.987, 22.71], [4.154, 9.358, 19.12], [8.179, 7.731, 20.755], [9.151, 6.092, 19.056], [1.275, 6.949, 17.831], [5.447, 0.733, 20.955], [0.777, 2.242, 16.831], [8.249, 7.967, 18.541], [6.869, 2.014, 18.096], [5.358, 9.305, 16.889], [0.473, 9.579, 14.542], [1.574, 3.618, 12.575], [0.988, 2.635, 14.818], [5.734, 10.355, 15.074], [3.779, 10.489, 12.344], [5.376, 2.11, 17.835], [9.67, 5.49, 15.165], [4.6, 2.729, 19.049], [8.48, 10.126, 11.58], [1.391, 2.299, 13.39]]}, "structure_after_r2SCAN": {"cell_angstrom": [10.5, 10.5, 28.0], "elements": "O O O O O Si Si O Si Si Si O Si Si O O O Si O Si Si O O Si Si Si O O O O O Si O O O O O O O O Si O O O Si O O O O O O O O Si O O O Si Si O Si Si Si O Si O Si O O O O O Hf O O O Hf O Hf O O O O O O O Hf O O O Hf Hf O O O O Hf O O O O O O Hf Hf O Hf O Hf O O Hf O O Hf Hf O O Hf O Hf O Hf O Hf O Hf O O Hf O Hf O O Hf O O O O O O O Hf Hf O Yb O O O O Yb P O O O P", "tags": "101011000000111100101101001100010011001110100001010111001011010010110110211222221212112212212221212111111112222111222112211211122212121221211211111111111111", "positions_angstrom": [[9.595, 7.604, 10.548], [6.463, 9.793, 5.213], [8.414, 5.877, 12.215], [7.145, 3.904, 5.594], [6.792, 3.854, 11.713], [9.351, 0.775, 8.952], [5.062, 9.721, 6.051], [4.737, 3.018, 6.137], [2.286, 0.317, 6.131], [1.471, 7.931, 7.4], [6.609, 5.971, 8.486], [3.157, 4.156, 7.867], [2.74, 4.966, 11.997], [8.705, 7.427, 11.882], [1.263, 8.057, 9.043], [5.8, 2.24, 13.458], [5.326, 6.929, 8.112], [5.747, 4.28, 6.329], [4.236, 4.413, 12.438], [3.699, 2.698, 7.327], [0.272, 8.702, 10.159], [4.734, 2.249, 11.138], [3.79, 0.089, 5.495], [5.38, 3.256, 12.226], [8.681, 3.822, 6.162], [6.807, 9.943, 8.48], [10.077, 9.967, 9.494], [4.646, 6.066, 16.44], [4.597, 8.189, 5.942], [6.177, 4.528, 7.88], [0.676, 4.201, 8.506], [3.741, 1.692, 9.941], [8.748, 3.639, 7.782], [8.982, 10.395, 5.274], [2.302, 6.374, 12.607], [6.843, 5.878, 10.069], [1.889, 9.407, 6.842], [8.011, 6.479, 7.766], [9.837, 2.125, 9.687], [7.717, 0.753, 8.888], [2.166, 4.06, 9.168], [4.516, 2.015, 8.546], [8.184, 0.727, 13.919], [9.978, 0.842, 7.49], [9.97, 1.032, 5.874], [5.452, 10.163, 7.59], [8.366, 7.775, 5.451], [6.856, 6.996, 15.204], [2.732, 6.909, 7.148], [0.841, 9.178, 11.629], [0.962, 0.732, 5.267], [6.372, 7.752, 17.585], [2.372, 2.587, 9.843], [6.194, 6.44, 16.59], [9.45, 2.54, 5.515], [2.49, 1.681, 7.004], [7.223, 8.087, 11.96], [7.912, 9.303, 5.792], [7.072, 9.591, 11.386], [6.423, 9.34, 9.92], [9.066, 6.73, 6.506], [7.756, 4.952, 11.051], [4.341, 6.862, 6.802], [4.889, 5.607, 5.897], [6.574, 0.809, 13.816], [9.337, 5.275, 5.824], [9.734, 3.61, 9.049], [3.435, 0.226, 10.469], [0.046, 7.358, 6.836], [2.562, 5.077, 10.368], [9.038, 4.453, 10.227], [7.828, 9.237, 7.426], [9.534, 9.926, 21.059], [3.172, 8.945, 16.65], [2.107, 4.776, 16.494], [0.146, 1.176, 20.779], [6.865, 8.176, 22.15], [5.714, 2.926, 22.589], [4.274, 2.924, 21.07], [2.906, 9.918, 22.532], [1.486, 9.796, 18.475], [0.461, 6.426, 22.595], [10.091, 4.414, 17.196], [5.714, 6.429, 22.589], [4.889, 3.492, 16.531], [9.208, 2.888, 19.035], [6.866, 4.677, 22.155], [2.904, 6.421, 22.543], [7.126, 10.119, 17.858], [0.147, 4.674, 20.782], [9.531, 2.926, 21.062], [2.855, 8.146, 18.553], [2.868, 1.174, 20.584], [5.394, 4.674, 20.773], [2.905, 2.917, 22.548], [6.099, 10.449, 12.395], [9.532, 6.426, 21.058], [7.047, 5.236, 17.267], [0.462, 2.924, 22.599], [9.353, 9.924, 18.997], [1.213, 7.564, 15.169], [4.592, 1.178, 17.388], [9.331, 8.381, 16.63], [8.399, 1.11, 18.376], [8.711, 7.527, 14.964], [3.214, 9.065, 13.394], [9.829, 10.566, 12.982], [5.395, 8.172, 20.764], [4.277, 6.422, 21.069], [2.871, 8.162, 20.583], [8.153, 2.93, 22.527], [0.621, 6.039, 16.435], [9.635, 1.413, 16.885], [3.853, 6.402, 18.901], [1.614, 8.172, 22.168], [1.612, 4.671, 22.175], [8.122, 4.676, 20.57], [9.477, 8.132, 13.153], [1.62, 8.111, 13.29], [8.121, 1.18, 20.57], [6.862, 1.177, 22.152], [1.912, 2.702, 18.253], [2.684, 0.872, 18.39], [8.153, 9.927, 22.52], [3.683, 4.816, 17.635], [1.778, 0.834, 16.5], [1.182, 9.366, 16.391], [2.869, 4.664, 20.591], [0.463, 9.924, 22.596], [4.278, 9.922, 21.061], [2.687, 1.768, 13.352], [1.614, 1.172, 22.17], [0.291, 1.759, 12.623], [0.15, 8.177, 20.774], [8.522, 4.673, 18.419], [5.714, 9.926, 22.582], [8.154, 6.43, 22.522], [4.104, 9.784, 18.947], [8.124, 8.174, 20.567], [9.113, 6.514, 18.865], [1.206, 7.385, 17.739], [5.392, 1.176, 20.768], [0.662, 2.634, 16.716], [8.21, 8.404, 18.4], [6.772, 2.402, 17.877], [5.297, 9.664, 16.843], [0.498, 9.857, 14.409], [1.619, 3.857, 12.507], [0.907, 2.956, 14.711], [5.798, 10.563, 14.981], [3.882, 10.755, 12.508], [5.286, 2.529, 17.626], [9.592, 5.913, 15.123], [4.538, 3.149, 18.857], [8.519, 10.263, 11.467], [1.405, 2.56, 13.335]]}, "run_times": ["melt and quench of 2 cells with the learned potential PET-MAD, 64 runs (156 atoms): 1,892 to 5,159 s each on 4 vCPUs (AMD EPYC, Intel Xeon).", "r²SCAN relaxation in VASP, 128 runs (156 atoms): 728 to 9,802 s each on 16 vCPUs (AMD EPYC, Intel Xeon).", "HSE06 single point in VASP, 4 runs (156 atoms): 1,035 to 1,265 s each on 16 vCPUs (AMD EPYC, Intel Xeon)."]}